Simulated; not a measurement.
{"material": "amorphous Si₂₀Sb₆Se₇₄", "family": "infrared chalcogenide glasses", "design": {"base": "Se", "second": "Sb", "second_percent": 6, "third": "Si", "third_percent": 20, "fourth": null, "fourth_percent": 0}, "nominal_atomic_percent": {"Sb": 6.0, "Se": 74.0, "Si": 20.0}, "method": "One cell of this glass, which learned potentials quenched from the melt and DFT then relaxed. One cell's values scatter about the glass's. The melts were cooled under a load, which was chosen to bring six trial glasses near their measured densities. So fast a quench leaves more disorder than a real glass has, and the composition may really crystallise or unmix. VASP then calculated the cells in r²SCAN+rVV10 at one k-point, without spin. A cell counts as relaxed if no force is over 0.15 eV/Å. A learned potential proposes how the ions follow a strain or a field, and directions in which it slides are pinned. That can leave one cell's modulus a fifth too high. The moduli are Voigt's averages, an upper bound. Neighbours are counted within 0.4 Å of the sum of their covalent radii but not across four-membered rings, and their means are over the atoms. The mean bond length averages each kind of bond's median. The formation energy is from the elements' crystals and molecules, whose runs had their own cutoff and k-meshes, with no correction. The electrons' responses are plain r²SCAN's. The spectrum is of independent electrons on a finer mesh, with the empty bands raised by HSE06's shift. Tauc's line is fitted where α is 100,000 to 400,000 per cm. The index is at 1550 nm, from that spectrum alone. The index leaves out the defects' absorption, below the Tauc gap or under 0.25 eV in r²SCAN. A nearly gapless cell's index can be a fifth from the others'.", "check_against_measurements": {"summary": "Against measurements on chalcogenide films and glasses, this method's mean error, and its root-mean-square error in a change, were: density 3% low and 4% (32 cases, and 1 with no value); Young's modulus 14% low and 20% (32 cases); index 7% high and 11% (18 cases); dielectric constant κ 4% high and 24% (8 cases, and 2 with no value); Tauc gap 22% low and 29% (27 cases). Over amorphous materials of all sorts, they were 1% high and 2% for 50 bond lengths, and 1% high and 13% for 53 coordination numbers. Between like materials the Tauc gap did no better than predicting no change. There were too few cases to judge dielectric constant κ. No formation energy or thermal conductivity was compared.", "properties": {"density": {"bar": "met", "least_change_taken_as_resolved": "10%"}, "Young's modulus": {"bar": "missed, with an error in a change of 20%, against a bar of 13% and 44% for predicting no change", "least_change_taken_as_resolved": "22%"}, "refractive index": {"bar": "missed, with an error in a change of 11%, against a bar of 3.5% and 22% for predicting no change", "least_change_taken_as_resolved": "13%"}, "mean bond length": {"bar": "missed, with an error in a change of 2.7% among films, against a bar of 2% and 22% for predicting no change", "least_change_taken_as_resolved": "4%"}, "mean coordination number": {"bar": "missed, with an error in a change of 13% (15% among films), against a bar of 10% and 69% for predicting no change", "least_change_taken_as_resolved": "17%"}}, "failed": {"Tauc gap, between like materials": "an error in a change of 29%, against a bar of 9% and 24% for predicting no change"}}, "atoms_in_the_cell": {"Sb": 6, "Se": 74, "Si": 20}, "density_g_per_cm3": 3.883, "youngs_modulus_gpa": 11.6, "mean_coordination": 2.5, "mean_bond_length_angstrom": 2.365, "formation_energy_ev_per_atom": -0.255, "refractive_index": 2.409, "tauc_gap_ev": 1.675, "bulk_modulus_gpa": 10.737, "shear_modulus_gpa": 4.394, "hse06_gap_between_levels_at_gamma_ev": 0.359, "failures": ["It gave no response to a field. Its gap in r²SCAN is under 0.25 eV, which is too narrow for a finite field."], "structure_from_the_learned_potential": {"cubic_cell_side_angstrom": 14.449, "positions_angstrom": {"Sb": [[8.68, 11.835, 13.651], [9.149, 0.836, 0.702], [9.597, 13.801, 4.893], [14.104, 10.775, 4.971], [3.38, 2.799, 8.549], [6.209, 12.081, 3.994]], "Se": [[10.252, 2.057, 5.463], [10.598, 11.756, 11.852], [14.319, 10.079, 11.964], [14.245, 0.702, 8.509], [0.537, 0.999, 4.863], [3.061, 13.965, 10.093], [12.635, 6.941, 1.67], [4.037, 7.579, 8.315], [2.914, 9.656, 8.607], [0.396, 4.215, 2.915], [5.605, 11.876, 6.596], [5.356, 4.333, 7.75], [13.294, 10.362, 14.069], [13.999, 3.618, 10.384], [3.405, 13.208, 13.824], [12.641, 0.852, 2.345], [3.447, 4.178, 0.596], [3.808, 0.83, 6.839], [6.535, 4.904, 2.846], [5.613, 7.771, 0.316], [1.976, 2.06, 12.612], [2.733, 4.982, 10.87], [10.452, 9.343, 7.314], [5.654, 2.954, 11.189], [6.941, 13.97, 11.443], [10.392, 6.729, 4.279], [2.722, 9.59, 4.724], [11.757, 4.057, 11.023], [10.899, 2.22, 7.742], [14.441, 6.354, 12.989], [8.879, 6.036, 0.527], [5.373, 9.047, 3.85], [10.981, 1.195, 13.254], [2.893, 8.42, 11.903], [0.073, 13.505, 11.895], [7.244, 0.051, 3.957], [6.338, 4.881, 12.418], [8.483, 4.33, 5.986], [1.725, 12.433, 6.887], [9.815, 2.836, 2.244], [3.782, 13.068, 3.572], [12.68, 12.858, 5.908], [0.385, 7.837, 1.658], [6.383, 11.473, 1.301], [9.766, 9.812, 0.391], [7.171, 2.686, 14.295], [11.235, 8.024, 11.944], [0.481, 11.554, 8.729], [0.525, 12.063, 2.903], [7.723, 8.41, 3.277], [11.442, 3.527, 13.252], [11.11, 13.631, 1.897], [3.798, 10.233, 10.68], [12.014, 10.029, 3.559], [2.966, 10.109, 1.123], [1.81, 3.91, 6.788], [8.886, 11.097, 4.285], [7.204, 1.315, 8.353], [11.32, 5.953, 7.798], [9.242, 12.926, 7.396], [8.673, 4.527, 9.79], [6.114, 6.635, 10.831], [14.251, 7.347, 9.612], [6.858, 10.017, 7.178], [4.798, 0.611, 14.441], [1.544, 0.969, 1.677], [3.115, 6.265, 3.66], [13.944, 1.129, 0.412], [8.532, 0.66, 10.195], [7.783, 6.597, 6.698], [14.047, 7.149, 5.154], [3.778, 2.511, 3.787], [6.989, 11.826, 10.39], [6.859, 10.491, 12.304]], "Si": [[0.864, 6.418, 3.381], [8.899, 10.866, 6.543], [9.946, 7.249, 6.482], [9.815, 4.23, 7.829], [2.589, 11.159, 3.162], [2.663, 4.208, 2.757], [2.967, 1.994, 0.199], [5.121, 9.587, 1.602], [6.786, 3.371, 9.238], [11.242, 9.998, 13.13], [2.214, 14.278, 12.195], [12.316, 7.801, 3.766], [0.515, 5.618, 10.91], [0.832, 13.557, 9.758], [7.141, 6.841, 1.771], [0.066, 14.012, 6.536], [8.066, 4.047, 1.375], [2.426, 2.086, 5.589], [13.485, 7.975, 11.677], [3.893, 6.923, 10.515]]}}, "structure_relaxed_by_dft": {"cubic_cell_side_angstrom": 14.505, "positions_angstrom": {"Sb": [[8.652, 11.939, 13.656], [9.372, 0.96, 0.525], [9.625, 13.903, 5.003], [14.168, 10.845, 4.988], [3.423, 2.851, 8.555], [6.321, 12.046, 4.104]], "Se": [[10.403, 1.938, 5.647], [10.428, 11.799, 11.714], [14.498, 10.126, 12.131], [14.11, 0.694, 8.507], [0.422, 1.122, 4.927], [2.851, 14.093, 10.165], [12.68, 7.127, 1.616], [4.182, 7.739, 8.478], [3.025, 9.794, 8.783], [0.362, 4.408, 2.684], [5.652, 11.73, 6.657], [5.41, 4.363, 7.805], [13.192, 10.564, 14.05], [14.046, 3.72, 10.187], [3.006, 13.267, 13.908], [12.806, 14.476, 2.418], [3.52, 4.147, 0.507], [3.771, 0.889, 6.796], [6.643, 4.826, 2.77], [5.745, 7.794, 0.339], [1.613, 2.078, 12.749], [2.729, 5.006, 10.863], [10.59, 9.373, 7.336], [5.671, 3.026, 11.286], [6.805, 14.226, 11.637], [10.585, 6.7, 4.337], [2.912, 9.571, 4.817], [11.838, 4.108, 10.954], [10.869, 2.236, 7.953], [14.444, 6.305, 12.973], [9.008, 5.978, 0.481], [5.521, 9.01, 3.948], [11.347, 1.273, 13.314], [2.871, 8.413, 12.066], [14.301, 13.568, 11.863], [7.189, 14.484, 4.203], [6.419, 4.941, 12.479], [8.563, 4.389, 6.018], [1.704, 12.557, 6.92], [9.993, 2.786, 2.259], [3.906, 13.027, 3.644], [12.743, 12.943, 5.763], [0.369, 8.05, 1.522], [6.496, 11.506, 1.449], [9.766, 9.879, 0.26], [7.326, 2.555, 14.382], [11.349, 8.149, 11.834], [0.408, 11.6, 8.696], [0.645, 11.975, 2.877], [7.874, 8.344, 3.263], [11.749, 3.599, 13.224], [11.08, 13.332, 1.522], [3.758, 10.313, 10.93], [12.041, 10.119, 3.663], [3.111, 10.075, 1.197], [1.834, 4.0, 6.833], [8.897, 11.082, 4.35], [7.221, 1.315, 8.464], [11.389, 5.972, 7.885], [9.349, 12.959, 7.454], [8.675, 4.612, 9.851], [6.12, 6.684, 10.914], [14.391, 7.481, 9.646], [7.01, 9.971, 7.308], [4.539, 0.505, 14.413], [1.502, 1.184, 1.874], [3.157, 6.352, 3.496], [14.097, 0.566, 0.528], [8.513, 0.615, 10.32], [7.887, 6.641, 6.692], [14.239, 7.302, 5.054], [3.639, 2.548, 3.709], [6.591, 12.071, 10.646], [6.75, 10.592, 12.476]], "Si": [[0.903, 6.589, 3.198], [9.002, 10.885, 6.61], [10.067, 7.281, 6.522], [9.834, 4.278, 7.904], [2.725, 11.122, 3.242], [2.634, 4.304, 2.633], [2.825, 2.012, 0.163], [5.267, 9.57, 1.703], [6.816, 3.394, 9.317], [11.207, 10.108, 13.019], [1.906, 14.371, 12.229], [12.41, 7.889, 3.763], [0.521, 5.671, 10.876], [0.651, 13.607, 9.75], [7.278, 6.802, 1.753], [0.018, 14.107, 6.545], [8.237, 4.004, 1.368], [2.363, 2.165, 5.604], [13.619, 8.055, 11.726], [3.891, 6.975, 10.631]]}}, "run_times": ["melt and quench on a learned NEP in LAMMPS, and an anneal on PET-MAD-S 1.6, 6 runs (100 atoms): 920 to 1,137 s each on 4 vCPUs (AMD EPYC).", "r²SCAN+rVV10 relaxation in VASP, 6 runs (100 atoms): 755 to 2,457 s each on 16 vCPUs (AMD EPYC, Intel Xeon).", "r²SCAN response to a field in VASP (100 atoms): 3,266 s on 16 vCPUs (AMD EPYC).", "r²SCAN+rVV10 force constants in VASP (100 atoms): 972 s on 16 vCPUs (AMD EPYC).", "r²SCAN+rVV10 elastic constants in VASP, 6 runs (100 atoms): 810 to 1,800 s each on 16 vCPUs (AMD EPYC).", "HSE06 levels in VASP, 4 runs (100 atoms): 186 to 1,752 s each on 16 vCPUs (AMD EPYC).", "r²SCAN optical spectrum in VASP, 4 runs (100 atoms): 721 to 1,063 s each on 16 vCPUs (AMD EPYC).", "r²SCAN response to a field in VASP, with no result, 3 runs: 75 to 201 s each on 16 vCPUs (AMD EPYC)."]}